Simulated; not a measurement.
{"formula": "SmRu2P2", "space_group": "I4/mmm", "property": "orbital make-up of the electronic states", "method": {"name": "r²SCAN, with Löwdin's projections of the states", "program": "our DFT code", "known_error": "In our tests on 61 crystals, our DFT code and VASP agreed within 0.05 eV on a centre and 1 point on a share nine times in ten, but another choice of orbitals often changes a share by 10 to 60% of itself, and typically moves a centre by 0.1 eV, or by 0.3 for an early metal's d and 0.7 for a metal's p."}, "notes": ["Our DFT code projects the states on free atoms' orbitals, made orthogonal by Löwdin's method, and our own script averages over energy, so counts and shares are approximate.", "A shell's centre is the mean energy of the middle 80% of its filled states, over all its element's atoms, and its marks are the means around their 10% and 90% points. Its count includes its share of the bonds, so a formally empty shell has one too.", "Energies are from the Fermi level, and states are counted down to −12 eV, or −17 for Sm 5d and P 3p. A shell may have gaps between its marks, so its centre is a mean and needn't be a level. Weight in a distant band can pull a mark far out, and the centre too.", "Densities of states are of both spins, and are converged to about 5%, except beside narrow peaks and in dips. Those at the Fermi level are averaged over about 0.1 eV, so beside a steep edge they take in its tail.", "The rest of the states lies in shells that aren't named, such as most elements' outer s, or in no orbital, as between the atoms. Most metals' empty p shells aren't projected on, so their neighbours' counts and shares take in part of that weight.", "The d shell of Sm is wide enough to take in part of the neighbours' states, so its weight in the filled states and at the Fermi level can be too high.", "The remaining notes are on the crystal's structure and ground state.", "Sm is calculated as trivalent, with its 4f electrons held in the core, so their moment and levels are left out. Its PAW file is pslibrary's, regenerated with an added f projector that was set by agreement with VASP."], "values": {"filled_shells": {"Sm 5d": {"electrons_per_atom": 2.2, "centre_eV": -3.3, "lower_mark_eV": null, "upper_mark_eV": -0.5}, "Ru 4d": {"electrons_per_atom": 7.4, "centre_eV": -3.26, "lower_mark_eV": -6.2, "upper_mark_eV": -1.1}, "P 3p": {"electrons_per_atom": 3.3, "centre_eV": -5.39, "lower_mark_eV": -7.1, "upper_mark_eV": -2.6}}, "states_at_the_fermi_level_per_eV_per_atom": 0.41, "mean_states_per_eV_per_atom_in_ranges_from_the_fermi_level": {"−1.5 to 0 eV": 0.5, "−0.3 to 0 eV": 0.37, "0 to 0.3 eV": 0.32, "0 to 1.5 eV": 0.56}, "shares_at_the_fermi_level_percent": {"Ru 4d": 49, "Sm 5d": 25, "P 3p": 15, "the rest": 11}, "states_at_the_fermi_level_per_eV_per_atom_of_its_element": {"Sm 5d": 0.52, "Ru 4d": 0.49, "P 3p": 0.15}}, "structure": {"cell": {"a": 4.044, "c": 9.778}, "sites": [["Sm", "2a", 0, 0, 0], ["Ru", "4d", 0, 0.5, 0.25], ["P", "4e", 0, 0, 0.3708]], "relaxed_in": "r²SCAN", "starting_structure": "a calculated one from the Materials Project"}, "ground_state": {"method": "r²SCAN", "program": "our DFT code", "energy_above_hull_meV_per_atom": 0, "magnetic_order_without_4f_moments": "none"}, "notes_on_the_results": {"notes": ["Part of Sm 5d lies far down, among the s bands, which pull its lower mark down to −9.3 eV, so that isn't given as a value.", "Within 1.5 eV of the Fermi level the density of states, per eV and atom and averaged over about 0.1 eV, is highest (0.96) at +1.25 eV. Within 1.5 eV of the Fermi level it is lowest (0.30) at +0.20 eV."]}, "run_times": {"this_property": ["Our DFT code, r²SCAN single point with density of states (5 atoms, 10×10×10 k-mesh, 18×18×18 k-mesh for the density of states): 27 s on 4 vCPUs (AMD EPYC)."]}}